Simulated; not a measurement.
{"property": "XPS core-level shifts at a defect", "host": "litharge-type SnO", "formula": "SnO", "space_group": "P4/nmm", "defect": "a vacancy of O", "symbol": "v_O(0)", "charge": 0, "series": ["Core-level shifts of the host's atoms around native defects in litharge-type SnO"], "method": "Every value is calculated by DFT, and not measured, in the plane-wave PAW program VASP 6.6.1. The cell has 120 sites, on a lattice from r²SCAN in our DFT code, with one mean-value k-point, a cutoff of 410 eV and the PAW files O and Sn_d. The start is the lowest state of this charge in an earlier search of many sites, shapes and spins, in r²SCAN and HSE06. Its relaxation is in the meta-GGA r²SCAN, as a closed shell. That state's bonds, charges and core levels are used to choose at most three atoms, within 5.5 Å of the defect. On that structure, r²SCAN, the screened hybrid HSE06 and the GGA PBEsol give each one's binding energy as the difference of two total energies (ΔSCF), without and with a whole core hole. Its electron leaves the cell, the valence electrons relax, and the atoms and the other core electrons are held. The hole has no spin, and there is no spin–orbit coupling. Such an energy holds a constant of the PAW file, so only its shift is given, from a reference in the same supercell. Our own code aligns each cell with the perfect one by its far atoms' core levels, and takes out the potential of a charged defect's images, as Kumagai and Oba's point charges (Phys. Rev. B 89, 195205) in the crystal's calculated static permittivity. Bader charges are from critic2, with the smooth valence density summed in the whole density's basins, so they can differ from all-electron ones. The warm-ups start from neutral atoms' density, which in a charged cell draws a harmless warning from VASP's mixer (BRMIX).", "definitions": "A positive shift is to a higher binding energy. It's that between two peaks of one sample, with one Fermi level, in the limit of few defects. A defect that moves the Fermi level also moves all the peaks together, which isn't counted. A charged defect's own potential is counted, with no screening by free carriers or by a nearby defect of the other sign. The initial-state part is from the Kohn–Sham core level in the ground state, and the screening part is the rest, which is negative where the electrons screen the hole better than at the reference. The final state is the one that an SCF with a closed shell reached, and there are no satellites, widths or intensities. Few atoms lie beside a dilute defect, so a shift doesn't show that its peak could be seen. A small v is a vacancy.", "lab_check": "This method missed its lab check, whose mark was a mean miss of 25%. On 36 shifts of a host's atom with one or two known bonds changed, r²SCAN's mean miss was 0.63 eV, or 56% of the measured shifts' mean size (59% in HSE06 and 52% in PBEsol). Of the 34 that were measured at 0.3 eV or more, it gave 33 the right sign and 1 almost no shift, but it gave the smaller shift of Si–H in silicon the wrong sign. All are lines of O, C, Si, Ge or As, so no metal's line was checked, and none was measured at a lone defect in a bulk crystal. They are of the same bond at a surface, at an interface or in a film, where its strain, screening and charge differ. Our shift was too large in 13 of the 14 where our defect was charged (mostly O–H), and too small in 15 of the 22 where it was neutral. On 6 shifts between two forms of a guest, mostly in heavily doped or implanted samples, r²SCAN's mean miss was 2.55 eV (89%), with every sign right. Most of that miss is from two shifts in SiO₂ between forms of opposite charge, which it made about 2.5 times too large.", "known_error": "In our tests in r²SCAN, a cell about twice as large moved 35 shifts at 16 charged defects by a mean 0.02 eV (1.5% of their mean size) and at most 0.08, and 12 shifts at 6 neutral ones by a mean 0.04 eV (6%) and at most 0.15, at a deep defect in silicon. A cutoff of 600 eV with harder PAW files for the light elements moved 20 shifts by a mean 0.01 eV (0.7%). Like atoms' core levels in the perfect cells differ by up to 0.04 eV, and mostly by under 0.01, so a shift of under 0.1 eV means little. Searching 61 defects again, with three times the random moves, found a lower state at 7 of their 183 stable charges (4%).", "notes": ["Any electrons in the empty site are counted in its neighbours' Bader charges, and can be shared out unevenly among like atoms, so only their sum is reliable."], "lines": [{"line": "Sn 3d", "atom": "Sn3", "which": "the Sn whose bonds the defect changes most, or one of several such, which is on or near a site of its own, 2.2 Å from the nearest part of the defect", "neighbours_in_r²SCAN": "3 O at 2.23 to 2.26 Å", "Bader_charge_in_r²SCAN_e": 0.97, "against": "the line of Sn in the perfect crystal", "shift_eV": {"r²SCAN": -0.44, "HSE06": -0.45, "PBEsol": -0.38}, "agreement_between_methods": "The three methods agree on the sign. They span 0.07 eV, or 17% of their mean size.", "parts_in_r²SCAN_eV": {"initial_state": 0.02, "screening": -0.46}, "alignment_and_images_included_in_r²SCAN_eV": -0.03, "reference_sites_in_r²SCAN": [{"neighbours": "4 O at 2.23 Å", "Bader_charge_e": 1.32}]}, {"line": "O 1s", "atom": "O5", "which": "of the O at and around the defect, the one with the largest initial-state shift, which is on or near a site of its own, 2.7 Å from the nearest part of the defect", "neighbours_in_r²SCAN": "4 Sn at 2.22 to 2.24 Å", "Bader_charge_in_r²SCAN_e": -1.32, "against": "the line of O in the perfect crystal", "shift_eV": {"r²SCAN": -0.05, "HSE06": -0.04, "PBEsol": -0.02}, "agreement_between_methods": "The three methods agree that it's within 0.1 eV of zero. They span 0.03 eV.", "parts_in_r²SCAN_eV": {"initial_state": 0.11, "screening": -0.16}, "alignment_and_images_included_in_r²SCAN_eV": -0.03, "reference_sites_in_r²SCAN": [{"neighbours": "4 Sn at 2.23 Å", "Bader_charge_e": -1.32}]}], "structure_in_r²SCAN": {"shape": "A 4-fold site of O is empty.", "largest_force_eV_per_Å": 0.03, "triplet_above_the_closed_shell_at_this_structure_and_k_point_eV": 0.88, "nearest_and_most_shifted_atoms": {"columns": "atom, x, y and z (Å from the defect's middle), Bader charge (e), and initial-state shift (eV; O 1s and Sn 3d) from its own site in the perfect crystal, or for one of the defect's own atoms from its reference", "rows": ["Sn1 -1.826 0.017 -1.146 +1.00 +0.04", "Sn2 1.839 0.010 -1.139 +0.97 +0.02", "Sn3 0.009 1.841 1.141 +0.97 +0.02", "Sn4 0.016 -1.847 1.158 +1.01 +0.05", "O5 -1.877 -1.885 0.005 -1.32 +0.11", "O6 1.902 -1.905 -0.007 -1.32 +0.11", "O7 -1.909 1.910 0.008 -1.32 +0.10", "O8 1.930 1.933 0.002 -1.31 +0.09", "O9 -3.791 0.002 -0.042 -1.31 -0.01", "O10 3.797 0.000 -0.019 -1.31 -0.02", "O11 0.005 -3.803 0.049 -1.31 +0.00", "O12 -0.001 3.804 0.021 -1.31 -0.02", "Sn13 0.011 -1.910 -3.797 +1.32 -0.01", "Sn14 -1.908 0.015 3.803 +1.32 +0.00", "Sn15 1.933 0.020 3.807 +1.32 +0.00", "Sn16 0.016 1.936 -3.808 +1.32 -0.01"]}, "primitive_cell_Å": ["3.8079 0.0000 0.0000", "0.0000 3.8079 0.0000", "0.0000 0.0000 4.9387"], "supercell_matrix": [[-1, -2, 2], [2, 1, 2], [-2, 3, 0]], "nearest_image_Å": 13}, "run_times": ["r²SCAN relaxation in VASP, with core levels and a triplet's single point (119 atoms): 597 s on 16 vCPUs (AMD EPYC).", "r²SCAN relaxation of the perfect cell in VASP, with core levels (120 atoms): 358 s on 16 vCPUs (Intel Xeon).", "r²SCAN single point in VASP, and its Bader charges in critic2, 2 runs (119 to 120 atoms): 263 to 309 s each on 16 vCPUs (AMD EPYC).", "r²SCAN single points without a core hole and with each, in VASP, from a semilocal warm-up, 3 runs (119 to 120 atoms): 776 to 1,772 s each on 16 vCPUs (AMD EPYC, Intel Xeon).", "HSE06 single point without a core hole, in VASP, from a semilocal warm-up, 2 runs (119 to 120 atoms): 1,122 to 1,832 s each on 16 vCPUs (AMD EPYC).", "HSE06 single point with a core hole, in VASP, from a semilocal warm-up, 4 runs (119 to 120 atoms): 1,309 to 1,674 s each on 16 vCPUs (AMD EPYC, Intel Xeon).", "PBEsol single points without a core hole and with each, in VASP, from a semilocal warm-up, 3 runs (119 to 120 atoms): 269 to 463 s each on 16 vCPUs (AMD EPYC, Intel Xeon).", "PBEsol single point without a core hole, in VASP, from a semilocal warm-up (120 atoms): 191 s on 16 vCPUs (AMD EPYC)."]}